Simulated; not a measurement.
{"formula": "Ba2ScSbO6", "space_group": "Fm-3m", "property": "dielectric response", "method": {"name": "r²SCAN perturbation theory, at 0 K", "program": "dft", "known_error": "In our tests against measurements, in r²SCAN, electronic permittivities under 5, in transition metals' compounds, were typically 10% off (4 crystals), and static ones from 20 to 40 were 16% off (20, mostly measured at room temperature)."}, "notes": ["The indices and the reflectance, at normal incidence, hold well below the gap and above the vibrations, and the polarisability is by Clausius and Mossotti's relation.", "Tensors have x along a and y in the plane of a and b, and a Born tensor is that of the atom at its site's listed position, with a row for each direction of the field.", "The listed frequencies are harmonic, at Γ and transverse, with each degenerate set given once. Stability away from Γ wasn't calculated.", "The values leave out spin–orbit coupling.", "The remaining notes are on the crystal's structure and ground state.", "The gap in r²SCAN is typically 20 to 30% too narrow, by our tests."], "values": {"static_permittivity": 20.2, "electronic_permittivity": 4.2, "ionic_permittivity": 16.0, "refractive_index": 2.05, "principal_refractive_indices": [2.049, 2.049, 2.049], "birefringence": 0.0, "reflectance_below_the_gap": 0.118, "electronic_polarisability_Å3_per_formula_unit": 17.1, "static_permittivity_tensor": [[20.2, 0, 0], [0, 20.2, 0], [0, 0, 20.2]], "electronic_permittivity_tensor": [[4.2, 0, 0], [0, 4.2, 0], [0, 0, 4.2]], "born_charges_e": [{"site": "Ba", "mean": 2.74}, {"site": "Sc", "mean": 4.42}, {"site": "Sb", "mean": 5.12}, {"site": "O", "mean": -2.5, "tensor": [[-3.52, 0, 0], [0, -1.99, 0], [0, 0, -1.99]]}], "infrared_active_frequencies_cm-1": [141, 274, 343, 584], "permittivity_that_each_adds": [5.93, 8.56, 0.46, 1.04], "other_optical_frequencies_cm-1": [120, 128, 267, 387, 512, 748], "highest_polar_longitudinal_frequency_cm-1": 704}, "measured": ["Measured on Ba2ScSbO6 (tetragonal): static permittivity 24.3 (at 1 MHz)."], "structure": {"cell": {"a": 8.221}, "sites": [["Ba", "8c", 0.25, 0.25, 0.25], ["Sc", "4a", 0, 0, 0], ["Sb", "4b", 0.5, 0.5, 0.5], ["O", "24e", 0.257, 0, 0]], "relaxed_in": "r²SCAN", "starting_structure": "a calculated one from the Materials Cloud three-dimensional crystals database, as copied in the data set Massive Atomic Diversity"}, "ground_state": {"method": "r²SCAN", "program": "dft", "energy_above_hull_meV_per_atom": 0, "magnetic_order": "none"}, "notes_on_the_results": {"notes": ["Of the 16.0 that the ions add to the mean permittivity, 8.56 comes from the vibration at 274 cm⁻¹ (kinetic energy 51% Sc and 44% O) and 5.93 from that at 141 cm⁻¹ (48% Ba, 24% Sb and 23% O). The polar vibrations' mean frequency, weighted by what each adds and taken over inverse squares, is 196 cm⁻¹.", "The lowest optical vibration's kinetic energy is 100% Ba, and the highest one's 100% O.", "The structure's symmetry forbids piezoelectricity."]}, "run_times": {"this_property": ["r²SCAN DFPT Γ-point phonons, permittivity and Born charges with their ground state (10 atoms, 4×4×4 k-mesh, 4×4×4 k-mesh for the density and further k-points of its own for the field's response): 37 s on 4 vCPUs (AMD EPYC)."]}}